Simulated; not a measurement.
{"pair": "Kr–Xe", "atomic_numbers": [36, 54], "series": ["Short-range repulsion between Kr and another atom", "Short-range repulsion between Xe and another atom"], "about": "The energy of two neutral atoms as they're pushed together, over that of the separate atoms in the same method. It sets how an ion scatters and slows in plasma etching, sputtering and implantation. Each value is that of the lowest electronic state found with the nuclei at rest. A real collision can be too fast to stay in that state, and can eject electrons, and in a solid the neighbours change the last few eV.", "method": "All-electron calculations in PySCF, spin-unrestricted, with scalar relativity (spin-free X2C), Gaussian nuclei, density fitting and no spin–orbit coupling. The basis is Dyall's uncontracted all-electron triple-zeta one, to which we added even-tempered diffuse functions, and d and f functions in its gaps. It has no counterpoise correction. Of the functionals, r²SCAN is the main one, and only ωB97M-V has a term for dispersion.", "search": "At each distance r²SCAN searched the spins and the numbers of filled σ, π, δ and φ orbitals, in the like double-zeta basis, with real orbitals and the symmetry C2v. It moved one electron at a time, tried the neighbouring distances' configurations and orbitals, and tried opposite spins on the two atoms. The other methods ranked up to twelve of its configurations within 2 eV of its lowest, in that basis. Its own lowest few and each of theirs were then run in the triple-zeta basis, where each method gives its lowest. They all start from r²SCAN's orbitals, so they can miss a state that it puts higher or lacks, as where Hartree–Fock would part the two spins further, or slide into another of the same symmetry. No solution's stability was tested, so one may be a saddle point, and too high. For each free atom, up to eight within 2 eV were run in every method. A d-block atom was also run from every high-spin filling of its s and d orbitals, and of their hybrids. Under about 100 eV, Hartree–Fock then made a like search of its own for the pair, and gives the lower of its two results. MP2 and CCSD(T) weren't run on that search's states.", "correlated_methods": "CCSD(T) is unrestricted MP2 in the triple-zeta basis, plus the difference between CCSD(T) and MP2 in the double-zeta one, without its highest empty orbitals. For the pair it's the lowest over the configurations that are lowest in r²SCAN, ωB97M-V or MP2. A run with an amplitude over 0.6 has broken down, and isn't counted, for the pair or for an atom. CCSD(T) also needs the same Hartree–Fock determinant in both bases. So under 100 eV it isn't given where a jump in the difference between their MP2 correlation energies suggests otherwise, as at about 0.2% of points. MP2 and CCSD(T) correlate the outer 36 of the 90 electrons, and are given only at distances where a gap still lies between those and the rest. In MP2 tests of four heavy pairs that freeze shallow shells, that raised the repulsion by up to 4% at 20 to 110 eV, and by up to 16% at a few eV.", "formulas": "ZBL, Kr–C and Molière aren't calculations of this pair. They're the general screened Coulomb formulas that simulators of sputtering and implantation use, with the last two on Firsov's screening length, as in SDTrimSP's manual (Mutzke et al., report IPP 2019-02).", "numerical_checks": "A sample of 89 pairs was searched again, about twice as widely. Atoms with open d shells are the hardest to search, and there is one such atom in 39 of those pairs, and two in 14. Of the sample's 1845 distances, the second search was over 0.05 eV lower at 5 (at worst by 0.08 eV, for Mg–La at 2.2 Å, or 4% of its energy of 2.11 eV), and the first at 4 (at worst by 0.12 eV, for Br–Zr at 2 Å, or 7.1% of its energy of -1.67 eV). At 24 test geometries of 12 pairs, a much finer grid, exact integrals on the same density, and dropping fewer nearly dependent functions each moved r²SCAN's repulsion by at most 0.004 eV, and at most 0.7%.", "lab_check": "Pairs of noble gases missed our check against 26 curves of 14 pairs, which were fitted to the scattering of fast beams between 1954 and 1974, and mostly come from one review (Leonas, Sov. Phys. Usp. 15, 266 (1973)). At the middles of those curves, from 0.4 to 78 eV, r²SCAN's closest approach is off by a mean 5.4% (the mark was 5%, the signed mean is +3.7% and the worst 13%), CCSD(T)'s by 5.4% and the ZBL formula's by 9.7%. In its changes between pairs, of a mean 0.61 Å, r²SCAN is off by 21% (the mark was a third), with the right sign in 219 of the 222 over 0.1 Å.", "free_atoms_in_r²SCAN": {"Kr": {"spin": 0, "highest_filled_level_eV": -9.65}, "Xe": {"spin": 0, "highest_filled_level_eV": -8.59}}, "energies_eV": [{"distance_Å": 0.3, "r²SCAN": 11288.3, "LDA": 11260.2, "PBE0": 11281.4, "ωB97M-V": 11288.1, "Hartree–Fock": 11302.4, "ZBL": 11685.4, "Kr–C": 11031.5, "Molière": 11759.6}, {"distance_Å": 0.35, "r²SCAN": 7719.2, "LDA": 7695.5, "PBE0": 7714.9, "ωB97M-V": 7720.5, "Hartree–Fock": 7737.9, "MP2": 7734.5, "CCSD(T)": 7735.5, "ZBL": 7814.8, "Kr–C": 7360.9, "Molière": 8214.7}, {"distance_Å": 0.4, "r²SCAN": 5327.3, "LDA": 5307.8, "PBE0": 5323.6, "ωB97M-V": 5327.9, "Hartree–Fock": 5342.2, "MP2": 5338.8, "CCSD(T)": 5339.9, "ZBL": 5410.1, "Kr–C": 5072.5, "Molière": 5916.3}, {"distance_Å": 0.45, "r²SCAN": 3784.1, "LDA": 3767.7, "PBE0": 3781.8, "ωB97M-V": 3785.6, "Hartree–Fock": 3799.9, "ZBL": 3850.3, "Kr–C": 3587.7, "Molière": 4354.5}, {"distance_Å": 0.5, "r²SCAN": 2788.1, "LDA": 2774.0, "PBE0": 2786.0, "ωB97M-V": 2789.2, "Hartree–Fock": 2800.8, "ZBL": 2802.4, "Kr–C": 2592.9, "Molière": 3256.6}, {"distance_Å": 0.6, "r²SCAN": 1625.6, "LDA": 1615.5, "PBE0": 1624.4, "ωB97M-V": 1627.6, "Hartree–Fock": 1637.3, "ZBL": 1564.4, "Kr–C": 1426.3, "Molière": 1884.0}, {"distance_Å": 0.7, "r²SCAN": 982.4, "LDA": 973.8, "PBE0": 981.4, "ωB97M-V": 983.9, "Hartree–Fock": 993.0, "MP2": 986.9, "CCSD(T)": 988.2, "ZBL": 920.4, "Kr–C": 827.2, "Molière": 1124.5}, {"distance_Å": 0.8, "r²SCAN": 601.9, "LDA": 595.3, "PBE0": 601.2, "ωB97M-V": 603.2, "Hartree–Fock": 609.9, "MP2": 604.0, "CCSD(T)": 605.2, "ZBL": 563.1, "Kr–C": 498.7, "Molière": 685.9}, {"distance_Å": 0.9, "r²SCAN": 385.2, "LDA": 380.0, "PBE0": 384.6, "ωB97M-V": 386.2, "Hartree–Fock": 391.4, "MP2": 386.3, "CCSD(T)": 387.4, "ZBL": 355.2, "Kr–C": 309.3, "Molière": 425.1}, {"distance_Å": 1.0, "r²SCAN": 258.6, "LDA": 254.3, "PBE0": 258.2, "ωB97M-V": 259.5, "Hartree–Fock": 263.8, "MP2": 259.3, "CCSD(T)": 260.3, "ZBL": 229.9, "Kr–C": 196.0, "Molière": 266.8}, {"distance_Å": 1.1, "r²SCAN": 179.9, "LDA": 176.2, "PBE0": 179.5, "ωB97M-V": 180.7, "Hartree–Fock": 184.5, "MP2": 180.4, "CCSD(T)": 181.4, "ZBL": 152.1, "Kr–C": 126.1, "Molière": 169.2}, {"distance_Å": 1.2, "r²SCAN": 127.8, "LDA": 124.6, "PBE0": 127.5, "ωB97M-V": 128.7, "Hartree–Fock": 131.6, "MP2": 128.0, "CCSD(T)": 128.9, "ZBL": 102.7, "Kr–C": 82.19, "Molière": 108.2}, {"distance_Å": 1.3, "r²SCAN": 91.64, "LDA": 88.87, "PBE0": 91.36, "ωB97M-V": 92.43, "Hartree–Fock": 95.02, "MP2": 91.53, "CCSD(T)": 92.32, "ZBL": 70.53, "Kr–C": 54.07, "Molière": 69.64}, {"distance_Å": 1.4, "r²SCAN": 66.66, "LDA": 63.72, "PBE0": 66.11, "ωB97M-V": 66.71, "Hartree–Fock": 69.51, "MP2": 65.99, "CCSD(T)": 66.69, "ZBL": 49.26, "Kr–C": 35.84, "Molière": 45.1}, {"distance_Å": 1.5, "r²SCAN": 48.96, "LDA": 46.41, "PBE0": 48.46, "ωB97M-V": 48.98, "Hartree–Fock": 51.46, "MP2": 48.42, "CCSD(T)": 49.04, "ZBL": 34.92, "Kr–C": 23.9, "Molière": 29.36}, {"distance_Å": 1.6, "r²SCAN": 36.68, "LDA": 34.46, "PBE0": 36.24, "ωB97M-V": 36.7, "Hartree–Fock": 38.89, "MP2": 36.29, "CCSD(T)": 36.83, "ZBL": 25.1, "Kr–C": 16.03, "Molière": 19.19}, {"distance_Å": 1.8, "r²SCAN": 21.14, "LDA": 19.55, "PBE0": 20.86, "ωB97M-V": 21.28, "Hartree–Fock": 23.1, "MP2": 21.11, "CCSD(T)": 21.51, "ZBL": 13.43, "Kr–C": 7.295, "Molière": 8.3}, {"distance_Å": 2.0, "r²SCAN": 12.16, "LDA": 10.99, "PBE0": 11.96, "ωB97M-V": 12.27, "Hartree–Fock": 13.66, "MP2": 12.16, "CCSD(T)": 12.48, "ZBL": 7.475, "Kr–C": 3.365, "Molière": 3.633}, {"distance_Å": 2.2, "r²SCAN": 6.924, "LDA": 6.047, "PBE0": 6.771, "ωB97M-V": 6.958, "Hartree–Fock": 7.972, "MP2": 6.88, "CCSD(T)": 7.116, "ZBL": 4.289, "Kr–C": 1.568, "Molière": 1.607}, {"distance_Å": 2.4, "r²SCAN": 3.88, "LDA": 3.234, "PBE0": 3.773, "ωB97M-V": 3.87, "Hartree–Fock": 4.595, "MP2": 3.812, "CCSD(T)": 3.982, "ZBL": 2.519, "Kr–C": 0.737, "Molière": 0.716}, {"distance_Å": 2.6, "r²SCAN": 2.13, "LDA": 1.661, "PBE0": 2.063, "ωB97M-V": 2.1, "Hartree–Fock": 2.615, "MP2": 2.059, "CCSD(T)": 2.179, "ZBL": 1.506, "Kr–C": 0.349, "Molière": 0.322}, {"distance_Å": 2.8, "r²SCAN": 1.141, "LDA": 0.804, "PBE0": 1.104, "ωB97M-V": 1.104, "Hartree–Fock": 1.471, "MP2": 1.078, "CCSD(T)": 1.162, "ZBL": 0.912, "Kr–C": 0.166, "Molière": 0.145}, {"distance_Å": 3.0, "r²SCAN": 0.591, "LDA": 0.352, "PBE0": 0.576, "ωB97M-V": 0.555, "Hartree–Fock": 0.818, "MP2": 0.542, "CCSD(T)": 0.599, "ZBL": 0.558, "Kr–C": 0.08, "Molière": 0.066}, {"distance_Å": 3.25, "r²SCAN": 0.244, "LDA": 0.091, "PBE0": 0.245, "ωB97M-V": 0.213, "Hartree–Fock": 0.388, "MP2": 0.209, "CCSD(T)": 0.245, "ZBL": 0.306, "Kr–C": 0.032, "Molière": 0.025}, {"distance_Å": 3.5, "r²SCAN": 0.09, "LDA": -0.007, "PBE0": 0.097, "ωB97M-V": 0.066, "Hartree–Fock": 0.181, "MP2": 0.064, "CCSD(T)": 0.087, "ZBL": 0.169, "Kr–C": 0.013, "Molière": 0.009}, {"distance_Å": 3.75, "r²SCAN": 0.025, "LDA": -0.035, "PBE0": 0.034, "ωB97M-V": 0.008, "Hartree–Fock": 0.083, "MP2": 0.006, "CCSD(T)": 0.02, "ZBL": 0.094, "Kr–C": 0.005, "Molière": 0.004}], "closest_approach": {"about": "The turning point of a head-on collision with that energy in the centre-of-mass frame, by interpolating each method's energies.", "values": [{"energy_eV": 1, "distance_Å": {"r²SCAN": 2.841, "LDA": 2.742, "PBE0": 2.831, "ωB97M-V": 2.83, "Hartree–Fock": 2.932, "MP2": 2.823, "CCSD(T)": 2.846, "ZBL": 2.763, "Kr–C": 2.319, "Molière": 2.317}, "formulas'_errors_in_%_of_r²SCAN's_distance": {"ZBL": -2.7, "Kr–C": -18.4, "Molière": -18.4}, "of_the_methods_but_Hartree–Fock": {"spread_in_%_of_r²SCAN's_distance": 3.7, "against_ZBL": "they disagree on the sign"}}, {"energy_eV": 3, "distance_Å": {"r²SCAN": 2.487, "LDA": 2.423, "PBE0": 2.477, "ωB97M-V": 2.484, "Hartree–Fock": 2.552, "MP2": 2.479, "CCSD(T)": 2.495, "ZBL": 2.334, "Kr–C": 2.03, "Molière": 2.047}, "formulas'_errors_in_%_of_r²SCAN's_distance": {"ZBL": -6.2, "Kr–C": -18.4, "Molière": -17.7}, "of_the_methods_but_Hartree–Fock": {"spread_in_%_of_r²SCAN's_distance": 2.9, "against_ZBL": "all stop the atoms farther apart"}}, {"energy_eV": 10, "distance_Å": {"r²SCAN": 2.07, "LDA": 2.032, "PBE0": 2.063, "ωB97M-V": 2.073, "Hartree–Fock": 2.116, "MP2": 2.07, "CCSD(T)": 2.08, "ZBL": 1.899, "Kr–C": 1.719, "Molière": 1.755}, "formulas'_errors_in_%_of_r²SCAN's_distance": {"ZBL": -8.3, "Kr–C": -16.9, "Molière": -15.2}, "of_the_methods_but_Hartree–Fock": {"spread_in_%_of_r²SCAN's_distance": 2.3, "against_ZBL": "all stop the atoms farther apart"}}, {"energy_eV": 30, "distance_Å": {"r²SCAN": 1.672, "LDA": 1.648, "PBE0": 1.667, "ωB97M-V": 1.673, "Hartree–Fock": 1.699, "MP2": 1.669, "CCSD(T)": 1.675, "ZBL": 1.545, "Kr–C": 1.444, "Molière": 1.495}, "formulas'_errors_in_%_of_r²SCAN's_distance": {"ZBL": -7.6, "Kr–C": -13.6, "Molière": -10.6}, "of_the_methods_but_Hartree–Fock": {"spread_in_%_of_r²SCAN's_distance": 1.6, "against_ZBL": "all stop the atoms farther apart"}}, {"energy_eV": 100, "distance_Å": {"r²SCAN": 1.273, "LDA": 1.265, "PBE0": 1.273, "ωB97M-V": 1.276, "Hartree–Fock": 1.284, "MP2": 1.273, "CCSD(T)": 1.276, "ZBL": 1.207, "Kr–C": 1.154, "Molière": 1.218}, "formulas'_errors_in_%_of_r²SCAN's_distance": {"ZBL": -5.2, "Kr–C": -9.4, "Molière": -4.4}, "of_the_methods_but_Hartree–Fock": {"spread_in_%_of_r²SCAN's_distance": 0.9, "against_ZBL": "all stop the atoms farther apart"}}, {"energy_eV": 300, "distance_Å": {"r²SCAN": 0.962, "LDA": 0.958, "PBE0": 0.961, "ωB97M-V": 0.962, "Hartree–Fock": 0.966, "MP2": 0.962, "CCSD(T)": 0.963, "ZBL": 0.938, "Kr–C": 0.907, "Molière": 0.975}, "formulas'_errors_in_%_of_r²SCAN's_distance": {"ZBL": -2.4, "Kr–C": -5.7, "Molière": 1.4}, "of_the_methods_but_Hartree–Fock": {"spread_in_%_of_r²SCAN's_distance": 0.6, "against_ZBL": "all stop the atoms farther apart"}}, {"energy_eV": 1000, "distance_Å": {"r²SCAN": 0.696, "LDA": 0.695, "PBE0": 0.696, "ωB97M-V": 0.697, "Hartree–Fock": 0.699, "ZBL": 0.684, "Kr–C": 0.664, "Molière": 0.723}, "formulas'_errors_in_%_of_r²SCAN's_distance": {"ZBL": -1.8, "Kr–C": -4.6, "Molière": 3.9}, "of_the_methods_but_Hartree–Fock": {"spread_in_%_of_r²SCAN's_distance": 0.3, "against_ZBL": "all stop the atoms farther apart"}}, {"energy_eV": 3000, "distance_Å": {"r²SCAN": 0.4876, "LDA": 0.4868, "PBE0": 0.4875, "ωB97M-V": 0.4876, "Hartree–Fock": 0.4883, "ZBL": 0.489, "Kr–C": 0.4772, "Molière": 0.515}, "formulas'_errors_in_%_of_r²SCAN's_distance": {"ZBL": 0.3, "Kr–C": -2.1, "Molière": 5.5}, "of_the_methods_but_Hartree–Fock": {"spread_in_%_of_r²SCAN's_distance": 0.2, "against_ZBL": "all stop the atoms closer together"}}]}, "momentum_transfer_cross_section": {"about": "The classical scattering integral of 1 − cos θ over the impact area, at that energy in the centre-of-mass frame, by our own quadrature. A calculated curve counts only where it's positive, so the pair's attraction is left out. The nuclear stopping is the energy that the moving atom loses to one at rest, integrated over the impact area, and so is that area times half its loss in a head-on collision. It's for the elements' mean masses, and leaves out electronic stopping.", "values": [{"energy_eV": 100, "area_Å²": {"r²SCAN": 6.04, "LDA": 5.93, "PBE0": 6.02, "ωB97M-V": 6.05, "Hartree–Fock": 6.17, "MP2": 6.02, "CCSD(T)": 6.05, "ZBL": 5.3, "Kr–C": 4.8, "Molière": 5.27}, "formulas'_errors_in_%_of_r²SCAN's_area": {"ZBL": -12.2, "Kr–C": -20.6, "Molière": -12.8}, "nuclear_stopping": {"Kr on Xe": {"energy_in_the_laboratory_eV": 164, "eV_Å²": {"r²SCAN": 471.0, "ZBL": 413.0}}, "Xe on Kr": {"energy_in_the_laboratory_eV": 257, "eV_Å²": {"r²SCAN": 738.0, "ZBL": 647.0}}}}, {"energy_eV": 300, "area_Å²": {"r²SCAN": 3.53, "LDA": 3.5, "PBE0": 3.53, "ωB97M-V": 3.54, "Hartree–Fock": 3.57, "MP2": 3.53, "CCSD(T)": 3.54, "ZBL": 3.27, "Kr–C": 3.05, "Molière": 3.47}, "formulas'_errors_in_%_of_r²SCAN's_area": {"ZBL": -7.2, "Kr–C": -13.7, "Molière": -1.6}, "nuclear_stopping": {"Kr on Xe": {"energy_in_the_laboratory_eV": 491, "eV_Å²": {"r²SCAN": 825.0, "ZBL": 765.0}}, "Xe on Kr": {"energy_in_the_laboratory_eV": 770, "eV_Å²": {"r²SCAN": 1290.0, "ZBL": 1200.0}}}}, {"energy_eV": 1000, "area_Å²": {"r²SCAN": 1.87, "LDA": 1.86, "PBE0": 1.86, "ωB97M-V": 1.87, "Hartree–Fock": 1.88, "ZBL": 1.8, "Kr–C": 1.7, "Molière": 2.0}, "formulas'_errors_in_%_of_r²SCAN's_area": {"ZBL": -3.5, "Kr–C": -9.0, "Molière": 7.3}, "nuclear_stopping": {"Kr on Xe": {"energy_in_the_laboratory_eV": 1638, "eV_Å²": {"r²SCAN": 1450.0, "ZBL": 1400.0}}, "Xe on Kr": {"energy_in_the_laboratory_eV": 2567, "eV_Å²": {"r²SCAN": 2280.0, "ZBL": 2200.0}}}}, {"energy_eV": 3000, "area_Å²": {"r²SCAN": 0.973, "LDA": 0.969, "PBE0": 0.972, "ωB97M-V": 0.973, "Hartree–Fock": 0.977, "ZBL": 0.959, "Kr–C": 0.911, "Molière": 1.08}, "formulas'_errors_in_%_of_r²SCAN's_area": {"ZBL": -1.4, "Kr–C": -6.4, "Molière": 10.6}, "nuclear_stopping": {"Kr on Xe": {"energy_in_the_laboratory_eV": 4915, "eV_Å²": {"r²SCAN": 2270.0, "ZBL": 2240.0}}, "Xe on Kr": {"energy_in_the_laboratory_eV": 7700, "eV_Å²": {"r²SCAN": 3560.0, "ZBL": 3510.0}}}}]}, "electronic_states": {"about": "In r²SCAN. The screening is the energy as a share of the bare nuclei's repulsion. The spin is the excess of electrons with one spin over those with the other, or 2S. Where S² is well over S(S + 1), the determinant mixes several spin states, and its spin needn't be the true ground state's. Other methods' spins are given where their lowest configuration's differs. A dipole is positive if the second atom's end is. The next configuration's energy is over the lowest's, and is given only where one that was run lies within 1 eV. It has to differ in its numbers of σ, π, δ or φ electrons, or of doubly filled orbitals.", "values": [{"distance_Å": 0.3, "screening": 0.121, "electrons": "32 σ, 38 π, 16 δ, 4 φ", "spin": 2, "S²": 2.01, "highest_filled_level_eV": -4.48, "dipole_D": -1.98, "starts_tried": 17}, {"distance_Å": 0.35, "screening": 0.0965, "electrons": "32 σ, 38 π, 16 δ, 4 φ", "spin": 2, "S²": 2.01, "highest_filled_level_eV": -3.37, "dipole_D": -2.78, "starts_tried": 18}, {"distance_Å": 0.4, "screening": 0.0761, "electrons": "34 σ, 36 π, 16 δ, 4 φ", "spin": 0, "S²": 0.0, "highest_filled_level_eV": -3.18, "dipole_D": -1.45, "starts_tried": 17}, {"distance_Å": 0.45, "screening": 0.0608, "electrons": "35 σ, 36 π, 15 δ, 4 φ", "spin": 2, "S²": 2.0, "highest_filled_level_eV": -3.6, "dipole_D": 0.35, "next_configuration_eV": 0.88, "starts_tried": 27}, {"distance_Å": 0.5, "screening": 0.0498, "electrons": "36 σ, 36 π, 16 δ, 2 φ", "spin": 2, "S²": 2.01, "highest_filled_level_eV": -4.02, "dipole_D": -0.27, "spin_in_other_methods": {"Hartree–Fock": 6}, "next_configuration_eV": 0.32, "starts_tried": 34}, {"distance_Å": 0.6, "screening": 0.0348, "electrons": "36 σ, 39 π, 14 δ, 1 φ", "spin": 4, "S²": 6.02, "highest_filled_level_eV": -3.47, "dipole_D": -1.23, "next_configuration_eV": 0.74, "starts_tried": 26}, {"distance_Å": 0.7, "screening": 0.0246, "electrons": "36 σ, 40 π, 14 δ", "spin": 2, "S²": 2.0, "highest_filled_level_eV": -3.72, "dipole_D": -1.26, "next_configuration_eV": 0.77, "starts_tried": 20}, {"distance_Å": 0.8, "screening": 0.0172, "electrons": "36 σ, 40 π, 14 δ", "spin": 2, "S²": 2.0, "highest_filled_level_eV": -3.14, "dipole_D": -0.73, "next_configuration_eV": 0.72, "starts_tried": 20}, {"distance_Å": 0.9, "screening": 0.0124, "electrons": "36 σ, 40 π, 14 δ", "spin": 2, "S²": 2.0, "highest_filled_level_eV": -2.78, "dipole_D": -0.48, "next_configuration_eV": 0.68, "starts_tried": 17}, {"distance_Å": 1.0, "screening": 0.00924, "electrons": "36 σ, 40 π, 14 δ", "spin": 2, "S²": 2.0, "highest_filled_level_eV": -2.39, "dipole_D": -0.55, "next_configuration_eV": 0.62, "starts_tried": 17}, {"distance_Å": 1.1, "screening": 0.00707, "electrons": "36 σ, 40 π, 14 δ", "spin": 2, "S²": 2.0, "highest_filled_level_eV": -1.99, "dipole_D": -0.68, "next_configuration_eV": 0.54, "starts_tried": 17}, {"distance_Å": 1.2, "screening": 0.00548, "electrons": "37 σ, 40 π, 13 δ", "spin": 2, "S²": 2.0, "highest_filled_level_eV": -2.63, "dipole_D": 0.49, "next_configuration_eV": 0.15, "starts_tried": 18}, {"distance_Å": 1.3, "screening": 0.00426, "electrons": "37 σ, 40 π, 13 δ", "spin": 2, "S²": 2.0, "highest_filled_level_eV": -2.63, "dipole_D": 0.33, "spin_in_other_methods": {"MP2": 0, "CCSD(T)": 0}, "next_configuration_eV": 0.7, "starts_tried": 16}, {"distance_Å": 1.4, "screening": 0.00333, "electrons": "38 σ, 40 π, 12 δ", "spin": 0, "S²": 0.0, "highest_filled_level_eV": -2.78, "dipole_D": 1.03, "next_configuration_eV": 0.01, "starts_tried": 15}, {"distance_Å": 1.5, "screening": 0.00262, "electrons": "38 σ, 40 π, 12 δ", "spin": 0, "S²": 0.0, "highest_filled_level_eV": -2.75, "dipole_D": 0.83, "next_configuration_eV": 0.6, "starts_tried": 12}, {"distance_Å": 1.6, "screening": 0.0021, "electrons": "38 σ, 40 π, 12 δ", "spin": 0, "S²": 0.0, "highest_filled_level_eV": -2.7, "dipole_D": 0.48, "next_configuration_eV": 0.56, "starts_tried": 12}, {"distance_Å": 1.8, "screening": 0.00136, "electrons": "38 σ, 40 π, 12 δ", "spin": 0, "S²": 0.0, "highest_filled_level_eV": -2.64, "dipole_D": -1.05, "starts_tried": 12}, {"distance_Å": 2.0, "screening": 0.000869, "electrons": "38 σ, 40 π, 12 δ", "spin": 0, "S²": 0.0, "highest_filled_level_eV": -3.47, "dipole_D": -1.44, "starts_tried": 6}, {"distance_Å": 2.2, "screening": 0.000544, "electrons": "38 σ, 40 π, 12 δ", "spin": 0, "S²": 0.0, "highest_filled_level_eV": -4.62, "dipole_D": -1.09, "starts_tried": 5}, {"distance_Å": 2.4, "screening": 0.000333, "electrons": "38 σ, 40 π, 12 δ", "spin": 0, "S²": 0.0, "highest_filled_level_eV": -5.66, "dipole_D": -0.74, "starts_tried": 5}, {"distance_Å": 2.6, "screening": 0.000198, "electrons": "38 σ, 40 π, 12 δ", "spin": 0, "S²": 0.0, "highest_filled_level_eV": -6.51, "dipole_D": -0.49, "starts_tried": 5}, {"distance_Å": 2.8, "screening": 0.000114, "electrons": "38 σ, 40 π, 12 δ", "spin": 0, "S²": 0.0, "highest_filled_level_eV": -7.15, "dipole_D": -0.32, "starts_tried": 5}, {"distance_Å": 3.0, "screening": 6.34e-05, "electrons": "38 σ, 40 π, 12 δ", "spin": 0, "S²": 0.0, "highest_filled_level_eV": -7.63, "dipole_D": -0.21, "starts_tried": 5}, {"distance_Å": 3.25, "screening": 2.84e-05, "electrons": "38 σ, 40 π, 12 δ", "spin": 0, "S²": 0.0, "highest_filled_level_eV": -8.03, "dipole_D": -0.12, "starts_tried": 5}, {"distance_Å": 3.5, "screening": 1.12e-05, "electrons": "38 σ, 40 π, 12 δ", "spin": 0, "S²": 0.0, "highest_filled_level_eV": -8.29, "dipole_D": -0.06, "starts_tried": 5}, {"distance_Å": 3.75, "screening": 3.4e-06, "electrons": "38 σ, 40 π, 12 δ", "spin": 0, "S²": 0.0, "highest_filled_level_eV": -8.44, "dipole_D": -0.03, "starts_tried": 5}]}, "convergence_with_the_basis": [{"distance_Å": 0.5, "r²SCAN_eV": {"double_zeta": 2820.4, "triple_zeta": 2788.1, "quadruple_zeta": 2780.2}, "triple_over_quadruple_in_%": 0.3}, {"distance_Å": 1.0, "r²SCAN_eV": {"double_zeta": 260.6, "triple_zeta": 258.6, "quadruple_zeta": 257.6}, "triple_over_quadruple_in_%": 0.4}, {"distance_Å": 1.6, "r²SCAN_eV": {"double_zeta": 36.94, "triple_zeta": 36.68, "quadruple_zeta": 36.53}, "triple_over_quadruple_in_%": 0.4}, {"distance_Å": 2.4, "r²SCAN_eV": {"double_zeta": 3.897, "triple_zeta": 3.88, "quadruple_zeta": 3.863}, "triple_over_quadruple_in_%": 0.4}], "against_VASP": {"about": "How close VASP's PAW files can come. These are other runs than those above: r²SCAN without spin and with Fermi smearing of 0.3 eV, for the pair and its atoms, so that both codes treat spin and occupations alike. The values are free energies. VASP had its PBE-made files, a cubic box of 11 Å and the stated cutoff. Its error is against PySCF with all electrons, and includes those of its frozen cores, its overlapping spheres, its cutoff and its box, and that of PySCF's basis. The box's reached 3.5% in tests with Cs, at 3 eV. VASP's error is given as a percentage only where the all-electron repulsion is over 3 eV. A null is a run that didn't converge or finish, as VASP's may not where its spheres overlap far.", "values": [{"distance_Å": 1.0, "all_electrons_eV": 258.6, "VASP_eV": {"Kr and Xe at 400 eV": 238.1, "Kr_GW and Xe_sv_GW at 900 eV": 215.6}, "error_in_%": {"Kr and Xe at 400 eV": -7.9, "Kr_GW and Xe_sv_GW at 900 eV": -16.6}}, {"distance_Å": 1.1, "all_electrons_eV": 179.8, "VASP_eV": {"Kr and Xe at 400 eV": 175.1, "Kr_GW and Xe_sv_GW at 900 eV": 157.7}, "error_in_%": {"Kr and Xe at 400 eV": -2.6, "Kr_GW and Xe_sv_GW at 900 eV": -12.3}}, {"distance_Å": 1.2, "all_electrons_eV": 127.6, "VASP_eV": {"Kr and Xe at 400 eV": 128.4, "Kr_GW and Xe_sv_GW at 900 eV": 118.8}, "error_in_%": {"Kr and Xe at 400 eV": 0.6, "Kr_GW and Xe_sv_GW at 900 eV": -6.9}}, {"distance_Å": 1.3, "all_electrons_eV": 91.58, "VASP_eV": {"Kr and Xe at 400 eV": 94.13, "Kr_GW and Xe_sv_GW at 900 eV": 89.59}, "error_in_%": {"Kr and Xe at 400 eV": 2.8, "Kr_GW and Xe_sv_GW at 900 eV": -2.2}}, {"distance_Å": 1.4, "all_electrons_eV": 66.37, "VASP_eV": {"Kr and Xe at 400 eV": 69.41, "Kr_GW and Xe_sv_GW at 900 eV": 66.94}, "error_in_%": {"Kr and Xe at 400 eV": 4.6, "Kr_GW and Xe_sv_GW at 900 eV": 0.9}}, {"distance_Å": 1.5, "all_electrons_eV": 48.82, "VASP_eV": {"Kr and Xe at 400 eV": 51.78, "Kr_GW and Xe_sv_GW at 900 eV": 49.78}, "error_in_%": {"Kr and Xe at 400 eV": 6.1, "Kr_GW and Xe_sv_GW at 900 eV": 2.0}}, {"distance_Å": 1.6, "all_electrons_eV": 36.54, "VASP_eV": {"Kr and Xe at 400 eV": 39.14, "Kr_GW and Xe_sv_GW at 900 eV": 37.16}, "error_in_%": {"Kr and Xe at 400 eV": 7.1, "Kr_GW and Xe_sv_GW at 900 eV": 1.7}}, {"distance_Å": 1.8, "all_electrons_eV": 21.08, "VASP_eV": {"Kr and Xe at 400 eV": 22.62, "Kr_GW and Xe_sv_GW at 900 eV": 21.13}, "error_in_%": {"Kr and Xe at 400 eV": 7.3, "Kr_GW and Xe_sv_GW at 900 eV": 0.2}}, {"distance_Å": 2.0, "all_electrons_eV": 12.15, "VASP_eV": {"Kr and Xe at 400 eV": 12.9, "Kr_GW and Xe_sv_GW at 900 eV": 12.14}, "error_in_%": {"Kr and Xe at 400 eV": 6.1, "Kr_GW and Xe_sv_GW at 900 eV": -0.1}}, {"distance_Å": 2.2, "all_electrons_eV": 6.924, "VASP_eV": {"Kr and Xe at 400 eV": 7.253, "Kr_GW and Xe_sv_GW at 900 eV": 6.914}, "error_in_%": {"Kr and Xe at 400 eV": 4.8, "Kr_GW and Xe_sv_GW at 900 eV": -0.1}}, {"distance_Å": 2.4, "all_electrons_eV": 3.88, "VASP_eV": {"Kr and Xe at 400 eV": 4.022, "Kr_GW and Xe_sv_GW at 900 eV": 3.872}, "error_in_%": {"Kr and Xe at 400 eV": 3.7, "Kr_GW and Xe_sv_GW at 900 eV": -0.2}}]}, "run_times": ["a free atom's levels in PySCF, in r²SCAN and then Hartree–Fock, to choose its frozen core, 2 runs (1 atoms): 3 to 4 s each on 16 vCPUs (AMD EPYC, Intel Xeon).", "all-electron runs of a free atom in PySCF: a search of its configurations in r²SCAN, and then LDA, PBE0, ωB97M-V, Hartree–Fock, MP2 and CCSD(T), 2 runs (1 atoms): 10 to 33 s each on 16 vCPUs (AMD EPYC).", "all-electron runs of the pair at each distance in PySCF: a search of its configurations in r²SCAN, and then LDA, PBE0, ωB97M-V, Hartree–Fock, MP2 and CCSD(T) (2 atoms): 5,951 s on 32 vCPUs (AMD EPYC).", "a search of the pair's configurations, in all-electron Hartree–Fock in PySCF (2 atoms): 1,089 s on 16 vCPUs (AMD EPYC).", "all-electron r²SCAN single points without spin in PySCF, of the pair and its atoms (2 atoms): 170 s on 16 vCPUs (AMD EPYC)."]}